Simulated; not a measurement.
{"formula": "Mn5Sb", "space_group": "Cmmm", "property": "optical response and colour of a metal", "method": {"name": "r²SCAN", "program": "dft", "known_error": "In our tests on 21 metals, its reflectance near 633 nm missed the measured one by 4 percentage points in the median, but by 19 to 28 in copper, TiN and AuAl₂, and in an earlier test by 38 in VN."}, "notes": ["The spectrum is that of independent particles, without local fields or spin–orbit coupling. The free electrons' damping isn't calculated, but taken as 0.1 eV. The transitions between bands are smeared by 0.1 eV, and their lifetimes, which would smooth peaks and dips, are left out.", "A reflectance is a flat surface's at normal incidence, and the colour is that of its mirror reflection in daylight. They and ε are means over polarisations. The film is free-standing and has that mean ε, and the sunlight is AM1.5G. The sphere is far smaller than the wavelength, and a value for a range is a mean over photon energy.", "These are the figures of the magnetic order that is given, and can change much with that order. The plasma energy and colour can be far off if the moments are false. Its magnetic order, with its orbitals, has less symmetry than the structure, and so adds to any difference between polarisations. Domains, or warmth, would average that part out.", "The lowest plasmon is taken as the first energy at which ε₁ rises through zero with an ε₂ under 2, or under 5 if that zero is sharp. The strongest peak of energy loss can lie far higher. Over 8 eV ε₁ often grazes zero, so the plasmon can be many eV wide, and another zero could have counted. Its energy hasn't been tested against measurement.", "The remaining notes are on the crystal's structure and ground state.", "A non-collinear magnetic order, of which none was calculated, may be lower.", "r²SCAN can give a metal moments that are too large, or that the real one lacks, and can choose the wrong order.", "r²SCAN's large moments on Mn made several metals' volumes over 5% too large in our tests."], "caution": "The crystal's structure or ground state is in some doubt; see the notes after the results.", "values": {"unscreened_plasma_energy_of_free_electrons_eV": 3.46, "least_unscreened_plasma_energy_over_polarisations_eV": 2.5, "polarisation_of_plasmon_and_onset": "along a", "lowest_plasmon_eV": 15.46, "interband_onset_eV": null, "reflectance_percent": {"450 nm": 46, "550 nm": 46, "633 nm": 48, "650 nm": 48}, "permittivity_at_633_nm": {"ε1": 3.0, "ε2": 17}, "interband_ε2": {"0.5 eV": 54, "0.75 eV": 36, "1 eV": 25, "1.25 eV": 23, "1.5 eV": 22, "2 eV": 17, "3 eV": 12, "5 eV": 10}, "colour_CIELAB": {"L*": 74, "a*": 1, "b*": 2, "C*": 2}, "sunlight_absorbed_by_an_opaque_piece_percent": 47, "daylight_through_a_10_nm_film_percent": 28, "width_of_hyperbolic_range_eV": 0.0, "absorption_of_a_small_sphere_in_water_um2_per_um3": {"400 to 700 nm": 15, "700 to 1350 nm": 6.3}, "mean_interband_ε2_from_800_to_2500_nm": 30}, "structure": {"cell": {"a": 4.039, "b": 11.588, "c": 4.033}, "sites": [["Mn", "2a", 0, 0, 0], ["Mn", "4i", 0, 0.3272, 0], ["Mn", "4j", 0, 0.1745, 0.5], ["Sb", "2c", 0.5, 0, 0.5]], "relaxed_in": "r²SCAN", "starting_structure": "a calculated one from the Alexandria database"}, "ground_state": {"method": "r²SCAN", "program": "dft", "energy_above_hull_meV_per_atom": 34, "magnetic_order": "ferrimagnetic", "kind_of_order_is_decided_in_this_method": false}, "notes_on_the_results": {"notes": ["The free electrons' plasma energy is 3.46 eV (3.9 along a, 2.5 along b and 3.8 along c). The plasmon is given for light polarised along a, where the crystal conducts best. That polarisation's ε₁ first rises through zero at 1.37 eV, but with an ε₂ of 19 that is too damped to count as a plasmon. The lowest zero that is sharp, or has little loss, is the plasmon at 15.46 eV.", "For light polarised along a, the ε₂ of the transitions between bands is already over 1 at 0.3 eV, the lowest energy that is looked at, so no onset is given. A clear window, in which it stays under 1 just above the plasmon, is looked for only where the plasmon lies under 5 eV.", "At 633 nm, depending on the polarisation, it reflects 46% along a, 50% along b and 49% along c, a contrast of 4 points.", "The absorption of a small sphere of it in water has no strong, clear peak between 0.5 and 5 eV, but rises to 51 μm² per μm³ by 5 eV. The sphere's plasmon needs ε₁ near −3.5 and a small ε₂.", "From 3.76 eV to 4.70 eV, ε₁ is negative for one polarisation and positive for another, and that is the widest of several such stretches. But to count as hyperbolic it has to be larger in size than ε₂ in both, and no such range is 0.05 eV wide. Within that stretch it comes nearest at 3.88 eV, where ε is 1.4 + 11i along a, −1.1 + 13i along b and 0.57 + 12i along c.", "The remaining notes are on the crystal's structure and ground state.", "The magnetic order is undecided, since most of the net moment is that of Mn spins, alone or in chains or layers, on which the other spins' couplings largely cancel, and no order was obtained that differs only in that these alternate.", "In its magnetic order, a distortion shifts atoms by up to 0.05 Å, which is averaged out in the structure that is given."]}, "run_times": {"this_property": ["r²SCAN single point with independent-particle optics (6 atoms, 864 k-points, 432-point k-mesh for the optics, 103 bands, k·p interpolation between the k-points, spin-polarised): 4.5 min on 4 vCPUs (Intel Xeon)."]}}